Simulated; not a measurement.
{"formula": "Ba2FeScO5", "space_group": "Cmc2_1", "property": "band gap and magnetic moments under pressure", "method": {"name": "r²SCAN+U (U = 2.5 eV on Fe), from cells of slightly less and more volume with the shape and atoms relaxed, at 0 K", "program": "dft", "known_error": "In our tests of r²SCAN on nine mostly stiff crystals without moments, the gap's dE/d ln V was on average 1.0 eV from the measured one and its dE/dP 7 meV per GPa, though a soft crystal's error per GPa can be many times that, and those tests say nothing of a magnet's slopes."}, "notes": ["The remaining notes are on the crystal's structure and ground state.", "In our tests on oxides, the gap in r²SCAN with a U missed measured ones by 0.5 eV on average, and was about as often too wide as too narrow.", "r²SCAN+U can choose the wrong magnetic order, or give one to a crystal that really has none."], "caution": "Some of these results are doubtful; see the notes after them.", "values": {"gap_slope_with_pressure_meV_per_GPa": null, "gap_slope_with_log_volume_eV": null, "least_direct_gap_slope_with_log_volume_eV": 0.71, "log_moment_slope_with_log_volume": 0.05, "hydrostatic_bulk_modulus_GPa": 85.3}, "structure": {"cell": {"a": 3.41, "b": 15.063, "c": 10.942}, "sites": [["Ba", "4a", 0, 0.1125, 0], ["Ba", "4a", 0, 0.1338, 0.3665], ["Fe", "4a", 0, 0.4422, 0.2329], ["Sc", "4a", 0, 0.2118, 0.6563], ["O", "4a", 0, 0.0541, 0.6538], ["O", "4a", 0, 0.2891, 0.0378], ["O", "4a", 0, 0.3198, 0.2857], ["O", "4a", 0, 0.3406, 0.6777], ["O", "4a", 0, 0.499, 0.3814]], "relaxed_in": "r²SCAN+U (U = 2.5 eV on Fe)", "starting_structure": "a calculated one from the Alexandria database"}, "ground_state": {"method": "r²SCAN+U", "program": "dft", "energy_above_hull_meV_per_atom": 93, "band_gap_eV": 3.2, "magnetic_order": "antiferromagnetic"}, "notes_on_the_results": {"notes": ["With 2% less and more volume (steps of 0.02 in ln V), and the shape and atoms relaxed, in the same magnetic order, the pressure changes by +1.79 and −1.62 GPa, which is a bulk modulus of 85.3 GPa. Each 1% of volume changes a by 0.23%, b by 0.32% and c by 0.45%.", "The r²SCAN+U gap changes by −7 meV when squeezed and by −2 meV when stretched. Those make no single slope, as the top of the valence bands moves to another k-point when squeezed. The squeezed side alone gives a dE/d ln V of 0.36 eV and the stretched side −0.08, and neither counts as a result.", "The least direct gap changes by −16 meV when squeezed and by +12 meV when stretched, so its dE/d ln V is 0.71 eV and its dE/dP is −8.4 meV per GPa.", "The integral of the spin density's size, which is 0.53 μB per atom, changes by −0.10% when squeezed and by +0.10% when stretched, so d ln m/d ln V is 0.05.", "A slope of under 1 eV in the volume is within the method's error, so even its sign is unsure.", "The remaining notes are on the crystal's structure and ground state.", "The crystal lies 93 meV per atom above another structure of this formula, one built by analogy with a form of Ba₂YFeO₅, in space group P2_1/m."]}, "run_times": {"this_property": ["r²SCAN+U relaxation in a fixed cell, 9 runs (36 atoms, 72 k-points, spin-polarised): from 2.7 min (6 steps) to 5.3 min (4 steps) on 16 vCPUs, summing to 32 min.", "r²SCAN+U single point with band energies, 3 runs (36 atoms, 72 k-points, spin-polarised): from 1.8 min to 3.2 min (both of those: bands at 30 k-points) on 16 vCPUs (Intel Xeon), summing to 7.1 min.", "Together these used 10 vCPU-hours."]}}